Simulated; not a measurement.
{"formula": "Sc4BiS2", "space_group": "Cmcm", "property": "shifts of the vibrations at Γ with pressure", "method": {"name": "harmonic modes at Γ, from force constants by perturbation theory in r²SCAN, in cells with 2% less and more volume, with the shape and atoms relaxed", "program": "The DFT code, with our own scripts for the modes and their slopes", "known_error": "In our only test on a metal, Sb, the slope was nearly twice the measured one, while in 14 insulators without moments, half of 62 measured slopes, all under 10 cm⁻¹ per GPa, were met within 0.4."}, "notes": ["A Grüneisen parameter is −d ln ν/d ln V, and a slope is that times the frequency over the bulk modulus, both at zero pressure and 0 K.", "In our tests, two codes' Grüneisen parameters differed by up to 0.15 for lines above 170 cm⁻¹, and mostly by up to 0.4 for those from 90 to 150, and none under 90 was compared. For a line near 90 cm⁻¹ that pressure softens fast, they were −5.9 and −4.4.", "In our tests on 20 non-magnetic metals in r²SCAN, 1.5 times the k-points along each axis changed the highest line's Grüneisen parameter by 3% or less in 18, and by 10 and 14% in the other two.", "The k-points can move a metal's low modes far: in our tests a denser mesh raised one by half in one metal, and made a large imaginary one real in another.", "The vibrations are calculated without spin–orbit coupling, which can shift them with such heavy atoms."], "caution": "Some of these results are doubtful; see the notes after them.", "values": {"highest_mode_slope_cm-1_per_GPa": 7.3, "highest_mode_gruneisen_parameter": 1.64, "least_gruneisen_parameter_of_modes_from_50_cm-1": 0.3, "modes": [{"frequency_cm-1": 53, "symmetry": "B1u", "allowed_in": "infrared", "gruneisen_parameter": 8.1, "slope_cm-1_per_GPa": 4.9, "kinetic_energy_and_motion": "Sc 88%"}, {"frequency_cm-1": 63, "symmetry": "B1g", "allowed_in": "Raman", "gruneisen_parameter": 1.1, "slope_cm-1_per_GPa": 0.8, "kinetic_energy_and_motion": "Bi 78%, Sc 20%"}, {"frequency_cm-1": 69, "symmetry": "Ag", "allowed_in": "Raman", "gruneisen_parameter": 1.2, "slope_cm-1_per_GPa": 1.0, "kinetic_energy_and_motion": "Bi 86%"}, {"frequency_cm-1": 73, "symmetry": "B3g", "allowed_in": "Raman", "gruneisen_parameter": 1.3, "slope_cm-1_per_GPa": 1.1, "kinetic_energy_and_motion": "Bi 97%"}, {"frequency_cm-1": 76, "symmetry": "B1u", "allowed_in": "infrared", "gruneisen_parameter": 0.3, "slope_cm-1_per_GPa": 0.3, "kinetic_energy_and_motion": "Sc 61%, S 28%"}, {"frequency_cm-1": 77, "symmetry": "B2u", "allowed_in": "infrared", "gruneisen_parameter": 3.8, "slope_cm-1_per_GPa": 3.3, "kinetic_energy_and_motion": "Sc 99%"}, {"frequency_cm-1": 101, "symmetry": "Au", "allowed_in": "neither Raman nor infrared", "gruneisen_parameter": 1.2, "slope_cm-1_per_GPa": 1.4, "kinetic_energy_and_motion": "Sc 63%, S 37%"}, {"frequency_cm-1": 117, "symmetry": "B2u", "allowed_in": "infrared", "gruneisen_parameter": 1.5, "slope_cm-1_per_GPa": 1.9, "kinetic_energy_and_motion": "Bi 47%, Sc 36%, S 16%"}, {"frequency_cm-1": 121, "symmetry": "B3u", "allowed_in": "infrared", "gruneisen_parameter": 1.4, "slope_cm-1_per_GPa": 1.9, "kinetic_energy_and_motion": "Bi 45%, Sc 33%, S 22%"}, {"frequency_cm-1": 123, "symmetry": "B1u", "allowed_in": "infrared", "gruneisen_parameter": 1.5, "slope_cm-1_per_GPa": 2.1, "kinetic_energy_and_motion": "Sc 45%, Bi 31%, S 25%"}, {"frequency_cm-1": 145, "symmetry": "B3g", "allowed_in": "Raman", "gruneisen_parameter": 0.8, "slope_cm-1_per_GPa": 1.3, "kinetic_energy_and_motion": "Sc 66%, S 34%"}, {"frequency_cm-1": 154, "symmetry": "B2u", "allowed_in": "infrared", "gruneisen_parameter": 1.4, "slope_cm-1_per_GPa": 2.4, "kinetic_energy_and_motion": "Sc 78%, S 21%"}, {"frequency_cm-1": 171, "symmetry": "Ag", "allowed_in": "Raman", "gruneisen_parameter": 1.51, "slope_cm-1_per_GPa": 3.0, "kinetic_energy_and_motion": "Sc 81%, S 15%"}, {"frequency_cm-1": 176, "symmetry": "B1g", "allowed_in": "Raman", "gruneisen_parameter": 1.65, "slope_cm-1_per_GPa": 3.3, "kinetic_energy_and_motion": "Sc 66%, Bi 21%"}, {"frequency_cm-1": 177, "symmetry": "B2g", "allowed_in": "Raman", "gruneisen_parameter": 1.42, "slope_cm-1_per_GPa": 2.9, "kinetic_energy_and_motion": "Sc 78%, S 22%"}, {"frequency_cm-1": 183, "symmetry": "B3g", "allowed_in": "Raman", "gruneisen_parameter": 1.85, "slope_cm-1_per_GPa": 3.9, "kinetic_energy_and_motion": "Sc 82%, S 16%"}, {"frequency_cm-1": 190, "symmetry": "Ag", "allowed_in": "Raman", "gruneisen_parameter": 1.7, "slope_cm-1_per_GPa": 3.7, "kinetic_energy_and_motion": "Sc 85%"}, {"frequency_cm-1": 191, "symmetry": "B3u", "allowed_in": "infrared", "gruneisen_parameter": 1.45, "slope_cm-1_per_GPa": 3.2, "kinetic_energy_and_motion": "Sc 92%"}, {"frequency_cm-1": 196, "symmetry": "B1g", "allowed_in": "Raman", "gruneisen_parameter": 1.43, "slope_cm-1_per_GPa": 3.2, "kinetic_energy_and_motion": "Sc 92%"}, {"frequency_cm-1": 203, "symmetry": "B1u", "allowed_in": "infrared", "gruneisen_parameter": 2.55, "slope_cm-1_per_GPa": 5.9, "kinetic_energy_and_motion": "Sc 98%"}, {"frequency_cm-1": 206, "symmetry": "B3u", "allowed_in": "infrared", "gruneisen_parameter": 2.07, "slope_cm-1_per_GPa": 4.9, "kinetic_energy_and_motion": "Sc 98%"}, {"frequency_cm-1": 207, "symmetry": "Au", "allowed_in": "neither Raman nor infrared", "gruneisen_parameter": 1.98, "slope_cm-1_per_GPa": 4.7, "kinetic_energy_and_motion": "Sc 100%"}, {"frequency_cm-1": 209, "symmetry": "B2u", "allowed_in": "infrared", "gruneisen_parameter": 2.42, "slope_cm-1_per_GPa": 5.8, "kinetic_energy_and_motion": "Sc 96%"}, {"frequency_cm-1": 221, "symmetry": "B2u", "allowed_in": "infrared", "gruneisen_parameter": 1.86, "slope_cm-1_per_GPa": 4.7, "kinetic_energy_and_motion": "Sc 92%"}, {"frequency_cm-1": 223, "symmetry": "B3g", "allowed_in": "Raman", "gruneisen_parameter": 1.68, "slope_cm-1_per_GPa": 4.3, "kinetic_energy_and_motion": "Sc 97%"}, {"frequency_cm-1": 231, "symmetry": "Ag", "allowed_in": "Raman", "gruneisen_parameter": 1.39, "slope_cm-1_per_GPa": 3.7, "kinetic_energy_and_motion": "Sc 79%, S 19%"}, {"frequency_cm-1": 240, "symmetry": "B1u", "allowed_in": "infrared", "gruneisen_parameter": 1.65, "slope_cm-1_per_GPa": 4.5, "kinetic_energy_and_motion": "Sc 96%"}, {"frequency_cm-1": 309, "symmetry": "B1g", "allowed_in": "Raman", "gruneisen_parameter": 1.79, "slope_cm-1_per_GPa": 6.3, "kinetic_energy_and_motion": "S 77%, Sc 22%; stretches Sc–S"}, {"frequency_cm-1": 309, "symmetry": "B2g", "allowed_in": "Raman", "gruneisen_parameter": 1.79, "slope_cm-1_per_GPa": 6.3, "kinetic_energy_and_motion": "S 78%, Sc 22%; stretches Sc–S"}, {"frequency_cm-1": 322, "symmetry": "B3g", "allowed_in": "Raman", "gruneisen_parameter": 1.56, "slope_cm-1_per_GPa": 5.7, "kinetic_energy_and_motion": "S 85%; stretches Sc–S"}, {"frequency_cm-1": 324, "symmetry": "Ag", "allowed_in": "Raman", "gruneisen_parameter": 1.57, "slope_cm-1_per_GPa": 5.8, "kinetic_energy_and_motion": "S 80%, Sc 20%; stretches Sc–S"}, {"frequency_cm-1": 325, "symmetry": "B2u", "allowed_in": "infrared", "gruneisen_parameter": 1.7, "slope_cm-1_per_GPa": 6.3, "kinetic_energy_and_motion": "S 65%, Sc 35%; stretches Sc–S"}, {"frequency_cm-1": 326, "symmetry": "B1u", "allowed_in": "infrared", "gruneisen_parameter": 1.71, "slope_cm-1_per_GPa": 6.4, "kinetic_energy_and_motion": "S 64%, Sc 36%; stretches Sc–S"}, {"frequency_cm-1": 343, "symmetry": "B3u", "allowed_in": "infrared", "gruneisen_parameter": 1.85, "slope_cm-1_per_GPa": 7.3, "kinetic_energy_and_motion": "S 63%, Sc 37%; stretches Sc–S"}, {"frequency_cm-1": 343, "symmetry": "Au", "allowed_in": "neither Raman nor infrared", "gruneisen_parameter": 1.85, "slope_cm-1_per_GPa": 7.3, "kinetic_energy_and_motion": "S 63%, Sc 37%; stretches Sc–S"}, {"frequency_cm-1": 355, "symmetry": "B2u", "allowed_in": "infrared", "gruneisen_parameter": 1.56, "slope_cm-1_per_GPa": 6.4, "kinetic_energy_and_motion": "S 77%, Sc 23%; stretches Sc–S"}, {"frequency_cm-1": 358, "symmetry": "Ag", "allowed_in": "Raman", "gruneisen_parameter": 1.65, "slope_cm-1_per_GPa": 6.8, "kinetic_energy_and_motion": "S 78%, Sc 22%; stretches Sc–S"}, {"frequency_cm-1": 389, "symmetry": "B3g", "allowed_in": "Raman", "gruneisen_parameter": 1.69, "slope_cm-1_per_GPa": 7.5, "kinetic_energy_and_motion": "S 63%, Sc 37%; stretches Sc–S"}, {"frequency_cm-1": 390, "symmetry": "B1u", "allowed_in": "infrared", "gruneisen_parameter": 1.64, "slope_cm-1_per_GPa": 7.3, "kinetic_energy_and_motion": "S 63%, Sc 37%; stretches Sc–S"}], "bulk_modulus_GPa": 87, "percent_change_of_axes_for_1_percent_of_volume": {"a": 0.3, "b": 0.39, "c": 0.31}}, "structure": {"cell": {"a": 3.846, "b": 12.199, "c": 12.442}, "sites": [["Sc", "4a", 0, 0, 0], ["Sc", "4c", 0, 0.425, 0.25], ["Sc", "8f", 0, 0.2599, 0.6144], ["Bi", "4c", 0, 0.1077, 0.25], ["S", "8f", 0, 0.3678, 0.0572]], "relaxed_in": "r²SCAN", "starting_structure": "a calculated one from the Alexandria database"}, "ground_state": {"method": "r²SCAN", "program": "dft", "energy_above_hull_meV_per_atom": 9, "magnetic_order": "none"}, "notes_on_the_results": {"notes": ["If it's really a metal, free electrons largely hide the infrared lines.", "A separate calculation of its harmonic spectrum, by frozen waves, found no imaginary mode at its own wavevectors."]}, "run_times": {"this_property": ["r²SCAN relaxation in a fixed cell, 6 runs (14 atoms, 324 k-points): from 21 s (1 step) to 38 s (3 steps) on 16 vCPUs (Intel Xeon), summing to 3.0 min.", "r²SCAN DFPT Γ-point phonons with their ground state, 3 runs (14 atoms, 324 k-points): 40 to 48 min each on 16 vCPUs (Intel Xeon), summing to 2.2 h.", "Together these used 35 vCPU-hours."]}}